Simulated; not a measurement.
{"formula": "SrAlSiN3", "space_group": "P2_1", "property": "band gap under pressure", "method": {"name": "r²SCAN, from cells of slightly less and more volume with the shape and atoms relaxed, at 0 K", "program": "dft", "known_error": "In our tests of r²SCAN on nine mostly stiff crystals without moments, the gap's dE/d ln V was on average 1.0 eV from the measured one and its dE/dP 7 meV per GPa, though a soft crystal's error per GPa can be many times that."}, "notes": ["The remaining notes are on the crystal's structure and ground state.", "The gap in r²SCAN is typically 20 to 30% too narrow, by our tests."], "caution": "Some of these results are doubtful; see the notes after them.", "values": {"gap_slope_with_pressure_meV_per_GPa": -0.7, "gap_slope_with_log_volume_eV": 0.12, "least_direct_gap_slope_with_log_volume_eV": -1.43, "hydrostatic_bulk_modulus_GPa": 172}, "structure": {"cell": {"a": 5.692, "b": 5.16, "c": 5.725, "beta": 119.35}, "sites": [["Sr", "2a", 0.1835, 0, 0.1891], ["Al", "2a", 0.4737, 0.982, 0.8266], ["Si", "2a", 0.1708, 0.4875, 0.5277], ["N", "2a", 0.1386, 0.1572, 0.6033], ["N", "2a", 0.2831, 0.5005, 0.2996], ["N", "2a", 0.3825, 0.6331, 0.8354]], "relaxed_in": "r²SCAN", "starting_structure": "a calculated one from the Materials Project"}, "ground_state": {"method": "r²SCAN", "program": "dft", "energy_above_hull_meV_per_atom": 6, "band_gap_eV": 3.88, "magnetic_order": "none"}, "notes_on_the_results": {"notes": ["With 2% less and more volume (steps of 0.02 in ln V), and the shape and atoms relaxed, the pressure changes by +3.57 and −3.29 GPa, which is a bulk modulus of 172 GPa. Each 1% of volume changes a by 0.34%, b by 0.31% and c by 0.36%, and the angles too.", "The r²SCAN gap changes by −3 meV when squeezed and by +2 meV when stretched, so dE/d ln V is 0.12 eV and dE/dP is −0.7 meV per GPa.", "The least direct gap changes by +30 meV when squeezed and by −27 meV when stretched, so its dE/d ln V is −1.43 eV and its dE/dP is 8.3 meV per GPa.", "A slope of under 1 eV in the volume is within the method's error, so even its sign is unsure."]}, "run_times": {"this_property": ["r²SCAN relaxation in a fixed cell, 7 runs (12 atoms, 256 k-points): from 10 s (2 steps) to 26 s (5 steps) on 16 vCPUs (AMD EPYC), summing to 2.1 min.", "r²SCAN single point with band energies, 3 runs (12 atoms, 64 k-points, bands at 76 k-points): 19 to 22 s each on 4 vCPUs (AMD EPYC), summing to 61 s.", "Together these used 37 vCPU-minutes."]}}